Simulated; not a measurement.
{"formula": "SrCN2", "space_group": "Pnma", "property": "relaxed structure and formation energy", "method": {"name": "r²SCAN", "program": "dft", "known_error": "On compounds other than oxides and halides in our tests, it missed measured formation enthalpies by 0.06 eV per atom and volumes by 1.6% on average. Its competing phases and elements may have used any of our builds. Put on one zero, their energies agreed within 0.13 meV per atom in nine of ten, but about one magnetic run in fifty ended in another state."}, "notes": ["A learned potential took the relaxation's first steps, and DFT finished it. No distortion of lower symmetry was looked for, except any that an order of spins or orbitals brings, so the crystal may be unstable against one.", "The hull is built from a list of measured and predicted phases of these elements, in the same method. Most of those were relaxed by a learned potential and then loosely by DFT, which in a few left the potential's cell as it was.", "A label such as N1 counts that element's sites, in the structure's order.", "The gap in r²SCAN is typically 20 to 30% too narrow, by our tests."], "values": {"formation_energy_eV_per_atom": -0.982, "energy_above_hull_meV_per_atom": 0, "cohesive_energy_eV_per_atom": 5.73, "band_gap_eV": 4.01, "gap_is_direct": false, "least_direct_gap_eV": 4.61, "density_g_per_cm3": 3.18, "volume_Å3_per_atom": 16.67, "magnetic_order": "none", "dimensions_of_bonding": 3, "is_polar": false, "nearest_neighbours_Å": {"C–N": 1.23, "Sr–N": 2.61}, "neighbours": {"Sr": "6 N at 2.61 to 2.67 Å [SrN₆ octahedron, angles 81 to 98°]", "C": "2 N at 1.23 Å (178° apart)", "N1": "1 C at 1.23 Å and 3 Sr (2 at 2.63 and 1 at 2.67 Å)", "N2": "1 C at 1.23 Å and 3 Sr (1 at 2.61 and 2 at 2.64 Å)"}, "shortest_distances_of_other_pairs_Å": {"Sr–Sr": 3.97}, "lowest_mixture_of_other_formulas": [{"formula": "Sr4(CN3)(CN2)", "space_group": "P2_1/c", "share_of_atoms": 0.688, "formation_energy_eV_per_atom": -0.82, "structure_is_from": "the Materials Project"}, {"formula": "N2", "space_group": "Pa-3", "share_of_atoms": 0.188, "formation_energy_eV_per_atom": -0.016, "structure_is_from": "the Materials Project"}, {"formula": "C", "share_of_atoms": 0.125}], "energy_above_that_mixture_meV_per_atom": -416}, "measured": ["Measured on SrCN2 (phase not stated): formation enthalpy -72.5 kcal/mol (298 K).", "Measured on SrCN2 (R-3m): volume 17.12 Å³/atom (293 K, diffraction)."], "structure": {"cell": {"a": 12.448, "b": 3.966, "c": 5.401}, "sites": [["Sr", "4c", 0.1308, 0.25, 0.1131], ["C", "4c", 0.377, 0.25, 0.1143], ["N", "4c", 0.3274, 0.25, 0.9168], ["N", "4c", 0.4234, 0.25, 0.3151]], "relaxed_in": "r²SCAN", "before_relaxation": {"source": "a calculated one from the Materials Project", "space_group": "Pnma", "cell": {"a": 12.463, "b": 3.971, "c": 5.41}, "sites": [["Sr", "4c", 0.1309, 0.25, 0.114], ["C", "4c", 0.377, 0.25, 0.1154], ["N", "4c", 0.3274, 0.25, 0.9178], ["N", "4c", 0.4233, 0.25, 0.3164]]}}, "notes_on_the_results": {"notes": ["Through its 6 N, Sr shares edges with 4 Sr, and corners with 4 Sr (Sr–N–Sr 115°). That count leaves out C.", "The formation energy is relative to fcc Sr (ferromagnetic in r²SCAN, unlike the real metal; the moments lower that metal by about 8 meV per Sr atom), graphite and N₂ molecules.", "Another structure of this formula, a measured one (COD 2204347) in space group R-3m, lies 1 meV per atom above the crystal, which counts as a tie, and its volume is about 3% larger.", "The relaxed crystal is itself among the listed phases, one from the Materials Project, and the Materials Project or the COD lists a sample in its space group.", "No moments survive from a start with parallel spins.", "The band gap is indirect, from the zone-boundary point k = (0, 0, 0.5) to Γ. The least direct gap lies at Γ. Here k is in the reciprocal axes of the conventional cell."]}, "run_times": {"relaxation_and_ground_state": ["r²SCAN single point, 2 runs (16 atoms): 7 s (40 k-points, spin-polarised) and 14 s (140 k-points) on 4 vCPUs.", "r²SCAN relaxation (16 atoms, 40 k-points, 8 steps): 10 s on 4 vCPUs (AMD EPYC 9R45).", "r²SCAN single point with band energies (16 atoms, 40 k-points, bands at 81 k-points): 8 s on 16 vCPUs (AMD EPYC).", "r²SCAN single point with band energies (16 atoms, 40 k-points, bands at 18 k-points): 7 s on 4 vCPUs (AMD EPYC).", "Together these used 4.7 vCPU-minutes."]}}